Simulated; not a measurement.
{"formula": "ZrN", "space_group": "Fm-3m", "property": "relaxed structure and ground state", "method": {"name": "optB88-vdW", "program": "VASP 6.6.1", "in_general": "The crystal is relaxed with density functional theory in VASP, a plane-wave PAW code, using optB88-vdW, a nonlocal van der Waals functional, with spin. DFT starts from a learned potential's guess (PET-MAD or PET-OMat) where that lies near the starting structure, and from the starting structure too where the guess goes far. A few collinear magnetic orders are tried wherever a moment survives, and the relaxation keeps the starting symmetry unless such an order lowers it. All this is at 0 K, for perfectly ordered crystals, without zero-point energy, spin–orbit coupling or a Hubbard U. VASP gives the energies, forces and stresses, and our own optimiser moves the atoms and the cell, with the stress corrected for the finite cutoff."}, "values": {"volume_Å3_per_atom": 12.13, "density_g_per_cm3": 7.21, "formation_energy_eV_per_atom": -1.963, "band_gap_eV": 0.0, "magnetic_order": "none"}, "structure": {"cell": {"a": 4.595}, "sites": [["Zr", "4a", 0, 0, 0], ["N", "4b", 0.5, 0.5, 0.5]], "relaxed_in": "optB88-vdW", "starting_structure": "a measured one from the Crystallography Open Database", "before_relaxation": {"space_group": "Fm-3m", "cell": {"a": 4.578}, "sites": [["Zr", "4a", 0, 0, 0], ["N", "4b", 0.5, 0.5, 0.5]]}}, "measured": ["Measured at an unlisted temperature: a = 4.578 Å (Monatshefte für Chemie 106, 1137, 1975; COD 1538058). The relaxed volume is 1.1% larger."], "notes_on_the_results": {"notes": ["Relaxed ZrN: space group Fm-3m, 2 atoms in the primitive cell, 12.13 Å³ per atom, 7.21 g/cm³", "Neighbours: Zr has 6 N at 2.30 Å and 12 Zr at 3.25 Å [ZrN₆ octahedron]. N has 6 Zr at 2.30 Å.", "Formation energy: −1.963 eV per atom, from hcp Zr (space group P6_3/mmc) and N₂ molecules.", "Magnetism: no moments. No lower state came from starting with parallel spins.", "Band gap (optB88-vdW): none, so it is a metal. The density of states at the Fermi level, averaged over about 0.1 eV, is 0.34 per eV per atom."]}, "run_times": {"this_calculation": ["VASP, optB88-vdW single point, 3 runs (2 atoms, light settings): from 11 s (12×12×12 k-mesh) to 17 s (12×12×12 k-mesh, spin-polarised) on 16 vCPUs, summing to 44 s.", "The learned potential PET-OMat, finite-difference Hessian to precondition DFT's relaxation, 2 runs (2 atoms): 9 to 11 s each on 4 vCPUs (Intel Xeon).", "VASP, optB88-vdW relaxation, 2 runs (2 atoms, 3 steps): 37 s (12×12×12 k-mesh) and 46 s (16×16×16 k-mesh) on 16 vCPUs (Intel Xeon).", "VASP, optB88-vdW single point with band energies (2 atoms, 12×12×12 k-mesh, bands at 145 k-points): 23 s on 16 vCPUs (AMD EPYC).", "Together these used 41 vCPU-minutes."]}}